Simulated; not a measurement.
{"formula": "Ag3Zn4", "space_group": "P6_3/m", "property": "orbital make-up of the electronic states", "method": {"name": "r²SCAN, with Löwdin's projections of the states", "program": "our DFT code", "known_error": "In our tests on 61 crystals, our DFT code and VASP agreed within 0.05 eV on a centre and 1 point on a share nine times in ten, but another choice of orbitals often changes a share by 10 to 60% of itself, and typically moves a centre by 0.1 eV, or by 0.3 for an early metal's d and 0.7 for a metal's p."}, "notes": ["Our DFT code projects the states on free atoms' orbitals, made orthogonal by Löwdin's method, and our own script averages over energy, so counts and shares are approximate.", "A shell's centre is the mean energy of the middle 80% of its filled states, over all its element's atoms, and its marks are the means around their 10% and 90% points. Its count includes its share of the bonds, so a formally empty shell has one too.", "In our tests against measurement (in arXiv:1505.05245 and arXiv:2007.11150), r²SCAN put the d states of Zn and Cd 1.6 to 3.2 eV too high.", "Energies are from the Fermi level, and states are counted down to −12 eV, or −17 for Zn 3d. A shell may have gaps between its marks, so its centre is a mean and needn't be a level. Weight in a distant band can pull a mark far out, and the centre too.", "Densities of states are of both spins, and are converged to about 5%, except beside narrow peaks and in dips. Those at the Fermi level are averaged over about 0.1 eV, so beside a steep edge they take in its tail."], "caution": "Some of these results are doubtful; see the notes after them.", "structure": {"cell": {"a": 7.436, "c": 4.491}, "sites": [["Ag", "6h", 0.461, 0.093, 0.25], ["Zn", "2c", "1/3", "2/3", 0.25], ["Zn", "6h", 0.0456, 0.8129, 0.25]], "relaxed_in": "r²SCAN", "starting_structure": "a calculated one from the Open Quantum Materials Database"}, "values": {"filled_shells": {"Ag 4d": {"electrons_per_atom": 9.9, "centre_eV": -5.35, "lower_mark_eV": -6.8, "upper_mark_eV": -4.2}, "Zn 3d": {"electrons_per_atom": 10.0, "centre_eV": -7.82, "lower_mark_eV": -8.3, "upper_mark_eV": -7.1}}, "states_at_the_fermi_level_per_eV_per_atom": 0.26, "mean_states_per_eV_per_atom_in_ranges_from_the_fermi_level": {"−1.5 to 0 eV": 0.26, "−0.3 to 0 eV": 0.26, "0 to 0.3 eV": 0.24, "0 to 1.5 eV": 0.23}, "shares_at_the_fermi_level_percent": {"Ag 4d": 7, "Zn 3d": 1, "the rest": 92}, "states_at_the_fermi_level_per_eV_per_atom_of_its_element": {"Ag 4d": 0.042, "Zn 3d": 0.005}}, "ground_state": {"method": "r²SCAN", "program": "our DFT code", "energy_above_hull_meV_per_atom": 18, "magnetic_order": "none"}, "notes_on_the_results": {"notes": ["Within 1.5 eV of the Fermi level the density of states, per eV and atom and averaged over about 0.1 eV, is highest (0.29) at −0.80 eV. Within 1.5 eV of the Fermi level it is lowest (0.18) at the upper end of that range.", "The rest of the states lies in shells that aren't named, such as most elements' outer s, or in no orbital, as between the atoms. At the Fermi level it is so large that the named shells are a poor description. Most metals' empty p shells aren't projected on, so their neighbours' counts and shares take in part of that weight."]}, "run_times": {"this_property": ["Our DFT code, r²SCAN single point with density of states (14 atoms, 288 k-points, 1,500-point k-mesh for the density of states): 24 s on 16 vCPUs (AMD EPYC)."]}}